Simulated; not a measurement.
{"material": "amorphous SiO₂/largely crystalline HfO₂ with an oxide layer of Ho", "family": "dipole layers between amorphous silica and largely crystalline hafnia", "design": {"dopant": "Ho", "codopant": null, "share": 50}, "added_cations_1e14_per_cm2": {"Ho": 7.26}, "method": "Learned potentials made this structure. NEP89 quenched the two films, and PET-MAD relaxed them, and then, with every mass set to 25 u, melted the middle of the stack at 5000 K, held it at 3200 K for 4.5 ps, cooled it to 1400 K in 9 ps and then to 100 K, and relaxed it. r²SCAN in our DFT code at 500 eV (PAW, Γ point, dipole correction) then relaxed it for up to 12 steps, towards 0.12 eV/Å. Atoms tagged 0 stayed where the potentials put them, and those tagged 2 moved as one body. The undoped stacks' and crystalline oxides' values were calculated beforehand in our DFT code, with the same PAW files. A threshold shift is the vacuum step of a blank, which is the same stack with a layer of HfO₂, less this stack's. The learned potential is poor for open 4f shells, so it melted Y in place of Ho, and only the DFT relaxation tells the two apart. There Ho is trivalent, with its 4f electrons held in the core, so their levels are left out of the gap.", "check_against_measurements": "This method missed its check: for six elements, differences between mean shifts were 0.32 V off, where 0.25 was allowed and predicting no change gives 0.44. That supports a large change's direction, and not its size. The other quantities are unchecked. No measured shift was compared for Ho.", "limits": "There is no silicon channel, gate metal or fixed charge, and the layer was put at the interface by hand. The potentials have no explicit long-range electrostatics. PET-MAD's energies favour large dipoles more than r²SCAN's do, so it probably exaggerates differences between layers. The slab's free faces can set its gap. The melt's height is fixed by an assumed volume for each oxide, which the added thickness mostly repeats.", "note": "This is one small glass. Its step scatters from glass to glass by 0.6 to 1.2 V, depending on the layer, so only the mean of many is a prediction. A state's shares are as our DFT code divides it among the atoms, and another division would give other shares.", "caution": "Some of these results are doubtful; see the notes after them.", "zero_of_the_shifts": "The blank only adds HfO₂ to HfO₂, which should shift nothing, yet its vacuum step lies 0.26 ± 0.05 V from that of the stack with no layer, for an unknown cause. So the zero of these shifts is unsure by about that much, and those from the blank were mostly more negative than the measured ones.", "threshold_shift_of_all_cells_V": {"mean": -0.288, "standard_error": 0.065, "cells": 128, "mean_from_the_stack_with_no_layer": -0.023}, "r2SCAN": {"vacuum_step_hafnia_less_silica_eV": -1.348, "slab_gap_eV": 4.308, "highest_filled_state_shares": {"O": 0.94, "Si": 0.01, "Hf": 0.04, "Ho": 0.01}, "lowest_empty_state_shares": {"O": 0.4, "Si": 0.0, "Hf": 0.58, "Ho": 0.01}, "threshold_shift_V": -0.08, "largest_force_left_eV_per_angstrom": 0.293, "dopants": {"Ho": {"effective_coordination_number": 5.75, "oxygen_bond_angstrom": 2.262, "share_of_its_oxygens_on_Si": 0.37, "share_of_its_oxygens_on_Hf": 0.63}}, "Si_O_Si_bridges": 42, "oxygens_on_one_Si": 12, "O_O_bonds": 0}, "structure_from_the_learned_potentials": {"cell_angstrom": [10.5, 10.5, 29.0], "elements": "O Si Si Si O O O Si O O O Si Si O Si O Si Si Si O Si O O Si O O O Si Si O O O O O Si O O Si O O Si O O O O Si O O Si O O O O Si O Si O O O Si Si O O Si O O O O O O O O O O O O O O O Hf O O O Hf O O O Hf O O Hf O Hf O O O O Hf O O O Hf O O Hf O O Hf Hf Hf O O O Hf O Hf O O O O O Hf Hf Hf Hf O O O Hf Hf O O Hf O O O Hf Hf Hf O Hf O O O O Ho O O Ho O Ho Ho Ho Ho O Ho O O Ho O O O O O", "tags": "00111100000110111001000110100110001110100111110011010100111110001101111012212111111212121221211121122221122121122121221212122111122212221121222111111111111111111111", "positions_angstrom": [[3.377, 3.662, 5.822], [4.443, 4.417, 6.805], [7.238, 6.71, 8.98], [5.153, 2.195, 11.56], [7.432, 7.26, 12.513], [5.6, 7.136, 16.03], [4.053, 10.207, 8.27], [3.452, 9.07, 7.267], [10.32, 10.194, 5.635], [0.429, 7.787, 6.918], [9.6, 4.135, 7.133], [2.566, 10.131, 12.056], [4.369, 10.14, 9.863], [0.727, 4.237, 5.178], [6.722, 7.345, 17.126], [2.869, 9.967, 10.489], [0.74, 7.895, 11.339], [1.226, 7.245, 8.267], [0.24, 4.218, 8.252], [7.468, 5.882, 17.5], [5.361, 7.169, 6.75], [0.87, 9.965, 8.09], [9.397, 2.346, 5.144], [8.703, 9.134, 10.535], [0.713, 1.39, 9.879], [4.699, 8.564, 6.363], [8.799, 2.273, 11.139], [9.644, 3.925, 5.546], [10.428, 0.563, 8.765], [3.841, 10.01, 12.995], [9.256, 10.269, 9.518], [4.219, 6.012, 6.683], [7.773, 5.666, 7.777], [6.551, 6.678, 5.758], [1.511, 2.184, 10.982], [5.242, 3.529, 10.645], [10.086, 3.903, 9.655], [0.819, 9.331, 6.59], [6.561, 1.813, 12.29], [2.749, 7.837, 8.105], [1.814, 3.294, 6.024], [8.076, 8.026, 9.52], [1.939, 1.181, 12.217], [4.859, 1.066, 10.456], [6.545, 4.822, 12.792], [2.88, 5.937, 12.256], [6.019, 4.172, 6.413], [0.948, 5.666, 8.363], [8.072, 1.247, 12.166], [5.346, 9.015, 10.396], [9.992, 1.498, 7.512], [9.679, 8.304, 11.554], [1.41, 1.772, 5.614], [3.889, 4.06, 9.947], [2.364, 9.515, 6.139], [7.235, 5.285, 6.268], [3.894, 6.994, 12.96], [2.715, 2.972, 10.311], [0.807, 7.836, 9.725], [9.65, 3.659, 11.182], [7.484, 5.748, 11.91], [4.112, 3.984, 8.33], [5.928, 7.349, 8.278], [10.37, 1.303, 5.93], [7.008, 5.833, 10.319], [0.603, 3.235, 11.883], [1.483, 3.366, 7.622], [7.991, 10.167, 11.672], [1.395, 9.062, 12.282], [8.968, 4.948, 11.837], [3.427, 5.395, 10.778], [8.346, 4.826, 5.151], [1.162, 0.138, 17.134], [3.37, 5.144, 22.038], [10.369, 10.393, 22.035], [6.974, 0.125, 18.699], [6.868, 7.671, 21.848], [2.983, 3.965, 17.121], [8.426, 3.682, 15.579], [1.936, 8.797, 17.091], [5.262, 5.848, 20.2], [1.555, 1.033, 20.183], [9.523, 1.773, 17.718], [10.37, 3.67, 23.424], [2.858, 9.226, 18.74], [8.618, 2.376, 23.795], [0.701, 2.398, 15.374], [1.619, 1.006, 22.318], [9.216, 10.353, 15.627], [5.118, 7.628, 23.803], [3.37, 3.668, 23.421], [6.054, 3.425, 18.459], [5.121, 1.005, 22.318], [3.254, 1.809, 15.58], [1.063, 3.296, 18.607], [8.457, 6.258, 20.262], [3.368, 2.417, 21.834], [1.821, 2.006, 17.11], [5.144, 1.346, 20.285], [1.623, 4.816, 23.855], [3.369, 10.39, 22.032], [8.619, 6.262, 22.335], [1.618, 2.376, 23.788], [5.932, 1.709, 15.78], [6.988, 5.203, 19.389], [8.62, 10.072, 23.852], [10.37, 5.146, 22.042], [6.782, 9.064, 19.966], [10.368, 8.925, 23.43], [3.408, 0.385, 19.729], [7.756, 8.508, 16.75], [5.119, 2.375, 23.79], [10.362, 2.421, 21.837], [10.049, 2.519, 19.673], [5.12, 4.815, 23.853], [10.145, 7.222, 19.597], [10.36, 7.672, 21.849], [8.616, 7.629, 23.81], [5.065, 4.344, 15.496], [6.868, 2.419, 21.835], [1.588, 6.446, 19.956], [8.619, 1.009, 22.32], [6.905, 1.936, 19.613], [5.121, 6.257, 22.331], [6.871, 3.668, 23.423], [0.154, 8.186, 17.867], [8.733, 1.083, 20.239], [2.851, 6.791, 17.477], [4.768, 2.926, 16.879], [3.369, 8.924, 23.427], [6.871, 5.144, 22.04], [1.62, 10.071, 23.849], [9.344, 1.832, 15.588], [5.118, 10.071, 23.85], [1.616, 7.629, 23.802], [8.621, 4.817, 23.856], [9.307, 5.381, 16.318], [1.572, 5.228, 17.926], [6.869, 8.923, 23.429], [3.607, 1.483, 18.073], [1.619, 6.258, 22.332], [6.87, 10.391, 22.035], [3.367, 7.669, 21.846], [4.835, 9.285, 20.26], [8.32, 3.593, 19.703], [6.536, 3.31, 14.237], [1.38, 6.534, 11.922], [8.613, 1.578, 13.651], [2.37, 2.853, 13.882], [0.798, 5.276, 16.116], [8.251, 8.652, 14.517], [4.622, 10.447, 15.028], [5.504, 8.362, 12.403], [9.19, 9.972, 17.82], [3.209, 8.796, 15.597], [3.79, 7.4, 19.555], [8.794, 8.776, 19.67], [6.278, 9.405, 14.138], [3.82, 6.263, 15.328], [2.704, 4.912, 13.504], [4.303, 2.444, 12.905], [6.12, 7.674, 18.629], [10.06, 5.623, 18.311], [8.985, 6.724, 15.054]]}, "structure_after_r2SCAN": {"cell_angstrom": [10.5, 10.5, 29.0], "elements": "O Si Si Si O O O Si O O O Si Si O Si O Si Si Si O Si O O Si O O O Si Si O O O O O Si O O Si O O Si O O O O Si O O Si O O O O Si O Si O O O Si Si O O Si O O O O O O O O O O O O O O O Hf O O O Hf O O O Hf O O Hf O Hf O O O O Hf O O O Hf O O Hf O O Hf Hf Hf O O O Hf O Hf O O O O O Hf Hf Hf Hf O O O Hf Hf O O Hf O O O Hf Hf Hf O Hf O O O O Ho O O Ho O Ho Ho Ho Ho O Ho O O Ho O O O O O", "tags": "00111100000110111001000110100110001110100111110011010100111110001101111012212111111212121221211121122221122121122121221212122111122212221121222111111111111111111111", "positions_angstrom": [[3.377, 3.662, 5.822], [4.443, 4.417, 6.805], [7.184, 6.625, 8.978], [5.127, 2.11, 11.578], [7.37, 7.002, 12.458], [6.133, 6.366, 15.42], [4.053, 10.207, 8.27], [3.452, 9.07, 7.267], [10.32, 10.194, 5.635], [0.429, 7.787, 6.918], [9.6, 4.135, 7.133], [2.548, 10.057, 12.066], [4.319, 10.084, 9.857], [0.727, 4.237, 5.178], [6.927, 6.241, 16.798], [2.815, 9.962, 10.484], [0.695, 7.859, 11.329], [1.226, 7.245, 8.267], [0.24, 4.218, 8.252], [7.533, 4.735, 17.092], [5.361, 7.169, 6.75], [0.87, 9.965, 8.09], [9.397, 2.346, 5.144], [8.673, 9.033, 10.42], [0.694, 1.336, 9.913], [4.699, 8.564, 6.363], [8.735, 2.075, 11.024], [9.644, 3.925, 5.546], [10.428, 0.563, 8.765], [3.845, 9.838, 12.965], [9.265, 10.19, 9.455], [4.219, 6.012, 6.683], [7.773, 5.666, 7.777], [6.551, 6.678, 5.758], [1.505, 2.105, 11.018], [5.214, 3.423, 10.626], [10.083, 3.832, 9.64], [0.819, 9.331, 6.59], [6.569, 1.68, 12.279], [2.749, 7.837, 8.105], [1.814, 3.294, 6.024], [8.121, 7.862, 9.467], [1.944, 1.114, 12.261], [4.865, 0.966, 10.488], [6.385, 4.626, 12.803], [2.838, 5.84, 12.122], [6.019, 4.172, 6.413], [0.948, 5.666, 8.363], [8.004, 0.963, 11.978], [5.236, 8.889, 10.301], [9.992, 1.498, 7.512], [9.633, 8.289, 11.517], [1.41, 1.772, 5.614], [3.868, 3.966, 9.927], [2.364, 9.515, 6.139], [7.235, 5.285, 6.268], [3.934, 6.854, 12.756], [2.697, 2.88, 10.319], [0.791, 7.839, 9.717], [9.571, 3.465, 11.122], [7.328, 5.494, 11.86], [4.112, 3.984, 8.33], [5.928, 7.349, 8.278], [10.37, 1.303, 5.93], [6.85, 5.72, 10.284], [0.514, 3.107, 11.893], [1.483, 3.366, 7.622], [7.685, 9.981, 11.346], [1.376, 8.99, 12.292], [8.79, 4.696, 11.764], [3.352, 5.323, 10.648], [8.346, 4.826, 5.151], [1.118, -0.774, 16.871], [3.442, 3.933, 21.604], [10.441, 9.182, 21.6], [7.015, -1.043, 18.313], [6.94, 6.46, 21.413], [3.088, 2.901, 17.638], [8.445, 2.874, 15.159], [1.969, 7.915, 16.793], [5.305, 4.755, 19.808], [1.669, 0.006, 19.705], [9.16, 0.812, 17.448], [10.442, 2.459, 22.989], [2.787, 8.126, 18.509], [8.69, 1.165, 23.36], [0.63, 1.397, 15.203], [1.691, -0.204, 21.883], [9.059, 9.454, 15.415], [5.19, 6.418, 23.369], [3.442, 2.458, 22.986], [6.145, 2.39, 18.208], [5.193, -0.205, 21.883], [3.211, 1.438, 15.362], [0.767, 2.334, 18.062], [8.558, 5.152, 19.818], [3.44, 1.206, 21.4], [1.846, 1.064, 16.841], [5.248, 0.212, 19.846], [1.695, 3.605, 23.42], [3.441, 9.18, 21.597], [8.691, 5.051, 21.9], [1.69, 1.165, 23.354], [5.934, 1.198, 15.485], [7.04, 4.097, 19.027], [8.692, 8.862, 23.417], [10.442, 3.935, 21.608], [6.838, 7.878, 19.532], [10.44, 7.715, 22.996], [3.511, -0.672, 19.27], [8.055, 7.363, 16.746], [5.191, 1.164, 23.355], [10.434, 1.21, 21.402], [10.034, 1.483, 19.318], [5.192, 3.604, 23.419], [10.19, 6.229, 19.223], [10.432, 6.462, 21.414], [8.689, 6.419, 23.375], [4.844, 3.815, 15.528], [6.94, 1.208, 21.401], [1.662, 5.33, 19.517], [8.691, -0.202, 21.886], [7.015, 0.799, 19.177], [5.194, 5.047, 21.897], [6.943, 2.457, 22.988], [0.242, 7.293, 17.592], [8.813, -0.075, 19.819], [2.868, 5.865, 16.984], [4.743, 2.229, 16.713], [3.441, 7.713, 22.992], [6.943, 3.933, 21.605], [1.692, 8.86, 23.414], [9.23, 0.925, 15.319], [5.19, 8.86, 23.415], [1.689, 6.419, 23.367], [8.693, 3.606, 23.421], [9.502, 4.441, 15.847], [1.658, 4.283, 17.589], [6.942, 7.713, 22.995], [3.771, 0.2, 17.469], [1.692, 5.048, 21.897], [6.942, 9.18, 21.6], [3.439, 6.458, 21.412], [4.904, 8.151, 19.832], [8.361, 2.527, 19.475], [6.393, 3.002, 14.178], [1.338, 6.475, 11.873], [8.772, 0.827, 13.343], [2.198, 2.745, 13.957], [1.044, 4.012, 15.64], [8.013, 7.767, 14.51], [4.589, 9.961, 15.015], [5.522, 8.237, 12.261], [9.249, 9.037, 17.59], [3.426, 8.052, 15.431], [3.844, 6.317, 19.16], [8.863, 7.735, 19.431], [6.217, 8.965, 14.142], [4.062, 5.925, 14.922], [2.731, 4.78, 13.348], [4.285, 2.382, 12.909], [6.077, 6.502, 18.176], [10.156, 4.771, 17.766], [9.194, 5.89, 14.712]]}, "notes_on_the_results": {"known_limit": "Where our DFT code holds a lanthanide's 4f shell in the core, it uses pslibrary's PAW files with an added f projector. That projector was set by agreement with VASP, so a repeat in VASP isn't wholly independent. "}, "run_times": ["melt and quench of 2 cells with the learned potential PET-MAD, 64 runs (164 atoms): 2,412 to 5,199 s each on 4 vCPUs (AMD EPYC, Intel Xeon).", "r²SCAN relaxation in our DFT code, 128 runs (164 atoms): 117 to 1,041 s each on 16 vCPUs (AMD EPYC, Intel Xeon).", "HSE06 single point in our DFT code, 4 runs (164 atoms): 493 to 879 s each on 16 vCPUs (AMD EPYC, Intel Xeon)."]}